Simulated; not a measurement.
{"step": "CF3C(O)CC(O)CF(O)O* → CF3C(O)CCO* + OCFO*", "face": "Cu(111)", "about": "Part of a network of reactions for the thermal atomic layer deposition of Cu on itself. The slab was cut from the crystal at rev-vdW-DF2's lattice (a = 3.608 Å), and is 6.2 Å thick, with its lowest 50% of atoms held. In rev-vdW-DF2's tests of this slab with Cl, CO and an adatom, a finer k-mesh than the energies' moved an energy of adsorption by up to 0.02 eV (1.4%), a wider cell (where the site was the same) by 0.03 eV (2.2%), and more held layers by 0.04 eV (3.0%), where the percentages are of those energies' mean size.", "method": "Plane-wave PAW DFT in our DFT code. rev-vdW-DF2 made the structures and vibrations, from starts that learned potentials proposed, and r²SCAN+rVV10, optB88-vdW and RPBE are single points on those structures. optB88-vdW is close kin to rev-vdW-DF2, so their agreement shows little, and RPBE has no dispersion, so it binds large fragments too weakly. A star marks what is adsorbed. Each fragment is alone in its cell on a clean face, where a film that grows is crowded and rough. Energies are electronic, with no zero-point energy unless they say so. The slab is Cu100, with its lowest 50 atoms held, in a cell of 1.41 nm² by 25 Å, with a dipole correction. Its k-mesh is 2×2 shifted for structures and 3×3 shifted for energies, which are extrapolated from a Gaussian smearing of 0.2 eV. Each energy had a search for lower electronic states. rev-vdW-DF2's also tested for a magnet, and the other methods have spin only where it found one. Wavenumbers are with the slab held still, so by the reduced mass the stretch of a bond to one of its atoms is too low, by up to about half where that atom is much the lighter. Reactants and products are each at their lowest found, and apart, from runs that aren't among those timed here. Atoms count as bonded within 1.22 times the sum of their covalent radii plus 0.1 Å, and hollows of different stacking aren't told apart.", "search": "The learned potential PET-MAD began 18 scans and 40 guesses with the bonds half made, and refined the lowest, which it also tried at 24 other places. Another learned potential climbed from 32 copies of the lowest tops. DFT tried 2 of the lowest paths, and a lower one may exist. Moves between sites and conformers are taken to be faster than the step. One calculator jumped between all these structures, which is the likely cause of any warning on its trajectory's energy.", "known_errors": ["Against 15 barriers of small molecules on Ru, Rh, Ir and NiAl, derived from measurements (three are those of functionals that match molecular beams, one of them RPBE), the mean absolute error was 0.41 eV (46% of the mean size) in rev-vdW-DF2, 0.50 (55%) in r²SCAN+rVV10, 0.35 (39%) in optB88-vdW and 0.16 (18%) in RPBE. On average rev-vdW-DF2 put the 7 from the gas 0.56 eV (77%) too low, the 5 splittings on the surface 0.29 eV (31%) too low and the 3 recombinations 0.28 eV (22%) too high. In rev-vdW-DF2, 29 differences between them of over 0.2 eV (0.87 on average) were 58% off, and 86% had the right sign. So rev-vdW-DF2 missed our pass mark (0.2 eV and 25%, with differences under 50% off and 85% right in sign). RPBE met it. Trends between faces are barely tested. No measured case had a halogen, a precursor or a large ligand, or was on Mo or a silicide.", "A random 162 steps were searched again on PET-MAD alone, about three times as hard and from another seed. In rev-vdW-DF2 its top was over 0.1 eV lower (about 14% of a typical barrier) in 24, and that much higher in 11. Only 10 of the lower ones were converged saddles that lead to the products, and those were at most 0.5 eV lower.", "As a test of the program alone, VASP made r²SCAN+rVV10 single points on the same structures for 1099 steps of smaller fragments without spin. Its barriers differed from our DFT code's by a mean 0.004 eV (0.6% of their mean size), and by at most 0.03."], "outcome": "The top is a saddle that was converged on DFT's forces, with a negative curvature along its mode. DFT relaxations from its two sides gave the structures before and after it. Those could stop at 0.05 eV/Å, so either may be a shelf and no true minimum.", "top_above_the_reactants_eV": {"rev-vdW-DF2": 0.5, "r²SCAN+rVV10": 0.68, "optB88-vdW": 0.48, "RPBE": 0.33, "range": "0.35 eV, 70% of their mean size (0.20 eV without RPBE)"}, "reaction_energy_eV": {"rev-vdW-DF2": -1.28, "r²SCAN+rVV10": -1.02, "optB88-vdW": -1.33, "RPBE": -2.13, "range": "1.11 eV, 77% of their mean size (0.31 eV without RPBE)", "signs": "agree"}, "rates": {"about": "By transition-state theory, at kT/h over the highest in free energy of the top and the two sides, with no tunnelling, diffusion or count of equivalent paths. Where two fragments meet, a constant is per site, and is to be multiplied by both coverages. The adsorbate's atoms vibrate harmonically on a rigid slab, with imaginary modes and those under 50 cm⁻¹ raised to that, which understates the entropy of what is loosely bound.", "°C": [200, 300, 400], "forward": {"rev-vdW-DF2_zero_point_change_to_the_top_eV": -0.05, "rev-vdW-DF2_prefactor_over_the_top_at_300_°C_per_s": "1.6e+13", "log10_rate_constant_per_s": {"rev-vdW-DF2": [8.4, 9.3, 9.9], "r²SCAN+rVV10": [6.4, 7.7, 8.5], "optB88-vdW": [8.6, 9.5, 10.1], "RPBE": [10.2, 10.8, 11.2], "range": [3.8, 3.1, 2.7], "range_without_RPBE": [2.2, 1.8, 1.6]}}, "backward": {"rev-vdW-DF2_zero_point_change_to_the_top_eV": -0.07, "rev-vdW-DF2_prefactor_over_the_top_at_300_°C_per_s": "5.4e+10", "log10_rate_constant_per_s": {"rev-vdW-DF2": [-7.5, -4.3, -2.1], "r²SCAN+rVV10": [-6.6, -3.6, -1.5], "optB88-vdW": [-7.7, -4.5, -2.3], "RPBE": [-14.7, -10.2, -7.1], "range": [8.1, 6.6, 5.6], "range_without_RPBE": [1.1, 0.9, 0.8]}}}, "in_rev-vdW-DF2": {"apart": {"CF3C(O)CC(O)CF(O)O*": "C to 2 Cu; C to 1 Cu; O to 2 Cu (×3)", "OCFO*": "O to 1 Cu (×2)", "CF3C(O)CCO*": "C to 2 Cu; O to 1 Cu"}, "along_the_path": {"before": {"eV_against_the_top_on_the_structures_mesh": -0.19, "parting_C2–C10_Å": 1.61, "bonded": "C to 2 Cu; O to 2 Cu (×2); O to 1 Cu"}, "top": {"eV_against_the_top_on_the_structures_mesh": 0.0, "parting_C2–C10_Å": 1.93, "bonded": "C to 2 Cu; O to 2 Cu (×2); O to 1 Cu"}, "after": {"eV_against_the_top_on_the_structures_mesh": -1.78, "parting_C2–C10_Å": 3.92, "bonded": "C to 1 Cu; O to 1 Cu (×3)"}}, "at_the_top": {"bonds_to_the_slab_Å": {"C3–Cu(s)": [2.06, 2.15], "O5–Cu(s)": [2.02, 2.14], "O11–Cu(s)": [2.02, 2.04], "O12–Cu(s)": [1.95]}, "own_bonds_Å": {"O1–C2": 1.19, "C2–C3": 1.46, "C3–C4": 1.39, "C4–O5": 1.32, "C4–C6": 1.54, "C6–F7": 1.36, "C6–F8": 1.35, "C6–F9": 1.34, "C2–C10": 1.93, "C10–O11": 1.35, "C10–O12": 1.29, "C10–F13": 1.37}, "bader_charge_e": -1.81, "bader_charges_e": {"O1": -1.03, "C2": 0.99, "C3": -0.28, "C4": 0.65, "O5": -1.1, "C6": 1.77, "F7": -0.63, "F8": -0.61, "F9": -0.62, "C10": 1.84, "O11": -1.08, "O12": -1.11, "F13": -0.61}, "work_function_eV": {"clean": 5.04, "with_it": 5.84}, "d_band_centre_of_the_bonded_atoms_when_clean_eV": -2.45, "largest_move_of_a_slab_atom_Å": 0.2, "wavenumbers_cm-1": "540i 34 52 62 91 97 118 124 142 168 195 216 255 263 280 287 339 361 445 462 486 542 582 594 612 655 668 684 752 852 953 1059 1064 1116 1143 1224 1273 1397 1787", "structure_Å": "O1 0.00 0.00 3.33; C2 0.74 0.59 2.62; C3 1.86 0.20 1.77; C4 3.16 0.46 2.20; O5 4.25 0.02 1.61; C6 3.53 1.26 3.46; F7 4.17 2.41 3.11; F8 4.38 0.55 4.23; F9 2.47 1.60 4.22; C10 0.23 2.44 2.37; O11 -0.80 2.18 1.53; O12 1.23 3.15 1.98; F13 -0.22 2.74 3.62; Cu(s) 1.31 -0.99 0.19; Cu(s) 2.45 1.28 0.00; Cu(s) 3.88 -1.11 -0.02; Cu(s) 5.11 1.22 0.06; Cu(s) -0.11 1.16 -0.07; Cu(s) -1.35 3.46 0.04; Cu(s) 1.32 3.52 0.06"}}, "notes": ["Whatever has over nine atoms other than H is in a wider cell than the rest. Each energy is taken against its own cell's clean slab."], "run_times": ["a search for a fragment's poses with the learned potential PET-MAD (113 atoms): 1,643 s on 16 vCPUs (AMD EPYC).", "a search for a step's saddles with the learned potential PET-MAD (113 atoms): 1,781 s on 16 vCPUs (Intel Xeon).", "rev-vdW-DF2 search for a saddle and its ends in our DFT code, with the learned potential PET-MAD choosing the steps (113 atoms): 2,479 s on 16 vCPUs (Intel Xeon).", "rev-vdW-DF2 relaxation of a slab in our DFT code (100 atoms): 52 s on 16 vCPUs (AMD EPYC).", "rev-vdW-DF2 single point on a slab in our DFT code, with a search for lower electronic states, 3 runs (100 to 113 atoms): 39 to 876 s each on 16 vCPUs (AMD EPYC, Intel Xeon).", "r²SCAN+rVV10 single point on a slab in our DFT code, with a search for lower electronic states, 2 runs (100 to 113 atoms): 264 to 1,221 s each on 16 vCPUs (AMD EPYC, Intel Xeon).", "optB88-vdW single point on a slab in our DFT code, with a search for lower electronic states, 2 runs (100 to 113 atoms): 107 to 194 s each on 16 vCPUs (AMD EPYC, Intel Xeon).", "RPBE single point on a slab in our DFT code, with a search for lower electronic states, 2 runs (100 to 113 atoms): 118 to 164 s each on 16 vCPUs (Intel Xeon).", "searches for saddles and their ends with a learned potential, and not DFT (113 atoms): 20 s on one shared H100.", "rev-vdW-DF2 force constants of an adsorbate by finite differences in our DFT code, 3 runs (113 atoms): 897 to 1,506 s each on 16 vCPUs (AMD EPYC, Intel Xeon)."]}